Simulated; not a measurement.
{"formula": "NiGeP", "space_group": "P2_1/c", "property": "relaxed structure and formation energy", "method": {"name": "r²SCAN", "program": "dft", "known_error": "On compounds other than oxides and halides in our tests, it missed measured formation enthalpies by 0.06 eV per atom and volumes by 1.6% on average. Its competing phases and elements may have used any of our builds. Put on one zero, their energies agreed within 0.13 meV per atom in nine of ten, but about one magnetic run in fifty ended in another state."}, "notes": ["A learned potential took the relaxation's first steps, and DFT finished it. No distortion of lower symmetry was looked for, except any that an order of spins or orbitals brings, so the crystal may be unstable against one.", "The hull is built from a list of measured and predicted phases of these elements, in the same method. Most of those were relaxed by a learned potential and then loosely by DFT, which in a few left the potential's cell as it was.", "In our tests the cohesive energies of 22 transition metals missed by 0.4 eV per atom on average, and a compound carries its elements' errors in proportion.", "The states at the Fermi level are averaged over about 0.1 eV.", "The formation energy is relative to ferromagnetic fcc Ni, diamond Ge and black P (measured enthalpies usually start from red P or else from white P, which lies higher).", "Our list of phases has no other structure of this formula, so none was compared."], "values": {"formation_energy_eV_per_atom": -0.278, "energy_above_hull_meV_per_atom": 47, "cohesive_energy_eV_per_atom": 4.25, "band_gap_eV": 0.0, "states_at_fermi_level_per_eV_per_atom": 0.13, "unenhanced_sommerfeld_coefficient_mJ_per_K2_per_mol_of_atoms": 0.3, "density_g_per_cm3": 6.23, "volume_Å3_per_atom": 14.41, "magnetic_order": "none", "dimensions_of_bonding": 3, "is_polar": false, "nearest_neighbours_Å": {"Ni–P": 2.24, "Ge–P": 2.37}, "neighbours": {"Ni": "3 P (2 at 2.24 and 1 at 2.25 Å), 3 Ge (1 at 2.39, 1 at 2.41 and 1 at 2.42 Å) and 1 Ni at 2.69 Å", "Ge": "3 P (1 at 2.37, 1 at 2.92 and 1 at 2.95 Å) and 3 Ni (1 at 2.39, 1 at 2.41 and 1 at 2.42 Å) [3 more P at 3.23 to 3.30 Å]", "P": "3 Ni (2 at 2.24 and 1 at 2.25 Å) and 3 Ge (1 at 2.37, 1 at 2.92 and 1 at 2.95 Å)"}, "shortest_distances_of_other_pairs_Å": {"Ge–Ge": 3.23}, "lowest_mixture_of_other_formulas": [{"formula": "Ni5P4", "space_group": "P6_3mc", "share_of_atoms": 0.5, "formation_energy_eV_per_atom": -0.504, "structure_is_from": "the Materials Project"}, {"formula": "Ge", "share_of_atoms": 0.333}, {"formula": "NiP2", "space_group": "Pnnm", "share_of_atoms": 0.167, "formation_energy_eV_per_atom": -0.436, "structure_is_by_analogy": true}], "energy_above_that_mixture_meV_per_atom": 47}, "structure": {"cell": {"a": 5.874, "b": 5.784, "c": 5.875, "beta": 119.97}, "sites": [["Ni", "4e", 0.2251, 0.0132, 0.4936], ["Ge", "4e", 0.3382, 0.6333, 0.6784], ["P", "4e", 0.1588, 0.1293, 0.8201]], "relaxed_in": "r²SCAN", "before_relaxation": {"source": "a calculated one from the Alexandria database", "space_group": "P2_1/c", "cell": {"a": 5.899, "b": 5.828, "c": 5.929, "beta": 119.84}, "sites": [["Ni", "4e", 0.223, 0.0144, 0.4928], ["Ge", "4e", 0.3377, 0.6346, 0.6775], ["P", "4e", 0.1595, 0.1302, 0.8206]]}}, "notes_on_the_results": {"notes": ["Through its 3 P, Ni shares an edge with 1 Ni, and corners with 4 Ni (Ni–P–Ni 126 to 127°) and 9 Ge. Through its 3 P, Ge shares edges with 2 Ge, and corners with 9 Ni and 2 Ge (Ge–P–Ge 179°).", "The NiP₂ in the mixture lies 20 meV per atom below a measured form, which is in space group C2/c (COD 1526196).", "The relaxed crystal is itself among the listed phases, one from Alexandria.", "No lower state came from starting with parallel spins.", "Its electrons could fill whole bands, but these overlap the next by at least 0.74 eV."]}, "run_times": {"relaxation_and_ground_state": ["The learned potential PET-OMat, first guess at the structure, which DFT may not use (12 atoms): 10 s on 4 vCPUs (AMD EPYC).", "r²SCAN single point, 2 runs (12 atoms): 14 s (60 k-points, spin-polarised) and 15 s (180 k-points, light settings) on 4 vCPUs.", "r²SCAN single point, 3 runs (12 atoms): from 6 s (180 k-points, spin-polarised, light settings) to 12 s (560 k-points) on 16 vCPUs (AMD EPYC), summing to 27 s.", "r²SCAN relaxation, 2 runs (12 atoms): 16 s (240 k-points, 8 steps) and 21 s (560 k-points, 5 steps) on 16 vCPUs (AMD EPYC).", "r²SCAN single point with band energies (12 atoms, 256 k-points, bands at 344 k-points): 14 s on 16 vCPUs (AMD EPYC).", "Together these used 23 vCPU-minutes."]}}